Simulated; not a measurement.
{"formula": "UHBrCl", "space_group": "R3m", "property": "Bader charges", "method": {"name": "r²SCAN+rVV10, with Bader's analysis of the density", "program": "our DFT code", "known_error": "In our tests on over 100 crystals, our DFT code's and VASP's mean charges of an element differed by 0.01 e in the median, and by about 0.3 e at most, in perchlorates, where our DFT code's match a calculation with all the electrons."}, "notes": ["A Bader charge is not an oxidation state: in a salt it's usually smaller, and in an alloy it also counts how the atoms share the space.", "Our own script averages the atoms' charges, and gives any maximum of the density on a bond between two like atoms of a non-metal or metalloid to those atoms.", "The values leave out spin–orbit coupling.", "The remaining notes are on the crystal's structure and ground state.", "A partly filled 5f shell has several states in r²SCAN, and a calculation can end in one that is up to 0.1 eV per atom above the lowest, with another gap and another ranking of the magnetic orders.", "The ground state's moments on uranium are the spins alone, without the orbital moments that spin–orbit coupling brings. The real moments on uranium, and their order, may be quite different, or they may vanish.", "r²SCAN puts the filled 5f levels of uranium too high and the empty ones too low, so the real gap may be much wider than r²SCAN's, as it was by 1.5 to 2 eV in our tests of three dioxides.", "With spin–orbit coupling a gap in r²SCAN+rVV10 is usually too narrow, so it needn't be nearer the real one than the gap without.", "r²SCAN+rVV10 can choose the wrong magnetic order, or give one to a crystal that really has none."], "values": {"mean_charges_e": {"U": 1.95, "H": -0.6, "Br": -0.65, "Cl": -0.71}, "mean_basin_volumes_Å3": {"U": 20.1, "H": 7.3, "Br": 33.7, "Cl": 29.4}}, "structure": {"cell": {"a": 3.943, "c": 20.228}, "sites": [["U", "3a", 0, 0, 0], ["H", "3a", 0, 0, 0.3347], ["Br", "3a", 0, 0, 0.7644], ["Cl", "3a", 0, 0, 0.5792]], "relaxed_in": "r²SCAN+rVV10", "starting_structure": "a calculated one from the Alexandria database"}, "ground_state": {"method": "r²SCAN+rVV10", "program": "our DFT code", "energy_above_hull_meV_per_atom": 10, "magnetic_order": "antiferromagnetic"}, "run_times": {"this_property": ["Our DFT code, r²SCAN+rVV10 single point with Bader charges (16 atoms, 128 k-points, spin-polarised): 11 min on 16 vCPUs (Intel Xeon)."]}}